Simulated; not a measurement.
{"series": "On fluorinated wurtzite ZnO(10-10), with 11.9 F per nm², a reagent hands one NMe₂ to one Zn atom, and leaves with one of the surface's halogen atoms", "what_changes": "the reagent", "about": "These values are gathered from the members' own records, and the series may have further members that aren't given here. A pair of members is compared in the methods that have both. The methods disagree on it if two put it in opposite orders, each by more than any stated margin, and it's otherwise too close to tell if one is within that margin. Signs are counted likewise. A percentage is null where the mean size is within the margin. Agreement between methods doesn't show that they're right.", "quantities": [{"quantity": "the barrier from the lowest earlier minimum on the surface to the saddle, in eV", "methods_and_checks": ["A model of a step in thermal atomic layer etching. Materials and reagents are varied systematically, so this pair needn't be a known or workable etch. A star marks what is bound to the surface. Each gas is the one written molecule, though some would condense or form dimers, as those of Al and Ga do strongly. Plane-wave PAW DFT on slabs in the DFT code, with no zero-point terms. A learned potential proposed the structures, r²SCAN+rVV10 converged them, and any other method is a single point on those. This sort missed our check against the temperatures at which chlorosilanes begin to exchange Cl for F on fluoride powders, which tests only an order. Over 14 cases, the path's highest point over the free reagent in r²SCAN+rVV10 put 16 of 22 like pairs (73%) in the measured order, where the mark was 75% and chance gives 50%. No other reagent or sort of surface was tested. Si(CH₃)₄, which doesn't react, lay above SiCl₄ on 5 of the 5 fluorides that have both values, where the mark was 5 of 6. No single step's measured barrier was found. RPBE has no dispersion term, so can put a state that dispersion binds, as it does a large adsorbed molecule, far too high. The methods' agreement is therefore also counted without it. A search with twice the effort and another seed led DFT to a highest saddle or a product over 0.1 eV lower in 8 of 28 repeated cases (by up to 1.19 eV), and to another sort of outcome in 3. On bare oxides alone, it found a lower one in 4 of 7. "], "members": [{"member": "Al(NMe₂)₃", "note": "F* + Al(NMe₂)₃ → NMe₂* + AlF(NMe₂)₂. NMe₂ is dimethylamide. Al goes to a bridging F that isn't bonded to that Zn atom. In r²SCAN+rVV10 this path's own products lie 0.6 eV above the saddle. In r²SCAN+rVV10 another proposed path, which the kept run didn't follow, has a saddle 0.5 eV lower. It's on the prepared surface, which can rebuild to a lower form. The gap all but closes on the way. HSE06-D3(BJ) is less sure here. Its own record lists a doubt.", "r²SCAN+rVV10": 0.86, "HSE06-D3(BJ)": 1.03, "rev-vdW-DF2": 0.86, "RPBE": 1.14}, {"member": "B(NMe₂)₃", "note": "F* + B(NMe₂)₃ → NMe₂* + BF(NMe₂)₂. NMe₂ is dimethylamide. B goes to a bridging F of the same Zn atom. In r²SCAN+rVV10 this path's own products lie 0.1 eV above the saddle. It's on the prepared surface, which can rebuild to a lower form. The gap all but closes on the way. HSE06-D3(BJ) is less sure here. Its own record lists a doubt.", "r²SCAN+rVV10": 0.91, "HSE06-D3(BJ)": 0.95, "rev-vdW-DF2": 1.13, "RPBE": 1.76}, {"member": "Ga(NMe₂)₃", "note": "F* + Ga(NMe₂)₃ → NMe₂* + GaF(NMe₂)₂. NMe₂ is dimethylamide. Ga goes to a bridging F of the same Zn atom. The Ga–F bond is already made at the path's start, and its forming may have a barrier. In r²SCAN+rVV10 this path's own products lie 0.2 eV above the saddle. It's on the prepared surface, which can rebuild to a lower form. The gap all but closes on the way. Its own record lists a doubt.", "r²SCAN+rVV10": 1.57, "HSE06-D3(BJ)": 1.75, "rev-vdW-DF2": 1.56, "RPBE": 2.1}, {"member": "Si(CH₃)₃(NMe₂)", "note": "F* + Si(CH₃)₃(NMe₂) → NMe₂* + SiF(CH₃)₃. NMe₂ is dimethylamide. Si goes to a bridging F of the same Zn atom. The total spin changes on the way. No path was converged up to one of its minima, so a higher saddle may lie there. It's on the prepared surface, which can rebuild to a lower form. The gap all but closes on the way. Its own record lists a doubt. It counts from the gas bound at another site.", "r²SCAN+rVV10": 1.47, "HSE06-D3(BJ)": 1.56, "rev-vdW-DF2": 1.52, "RPBE": 1.96}], "agreement": {"margin": 0.03, "all methods but RPBE": {"on_each_member's_sign": {"agree": 4, "disagree": 0}, "on_each_pair's_order": {"agree": 5, "disagree": 1}}, "all methods": {"on_each_member's_sign": {"agree": 4, "disagree": 0}, "on_each_pair's_order": {"agree": 5, "disagree": 1}}, "HSE06-D3(BJ) against r²SCAN+rVV10": {"on_each_member's_sign": {"agree": 4, "disagree": 0}, "on_each_pair's_order": {"agree": 5, "disagree": 1}, "mean_difference": 0.12, "mean_absolute_difference_as_percent_of_the_mean_size": 10.0, "mean_absolute_difference_in_changes_between_members_as_percent_of_their_mean_size": 18.6}, "rev-vdW-DF2 against r²SCAN+rVV10": {"on_each_member's_sign": {"agree": 4, "disagree": 0}, "on_each_pair's_order": {"agree": 6, "disagree": 0}, "mean_difference": 0.065, "mean_absolute_difference_as_percent_of_the_mean_size": 5.8, "mean_absolute_difference_in_changes_between_members_as_percent_of_their_mean_size": 27.5}, "RPBE against r²SCAN+rVV10": {"on_each_member's_sign": {"agree": 4, "disagree": 0}, "on_each_pair's_order": {"agree": 6, "disagree": 0}, "mean_difference": 0.537, "mean_absolute_difference_as_percent_of_the_mean_size": 44.7, "mean_absolute_difference_in_changes_between_members_as_percent_of_their_mean_size": 65.1}}}, {"quantity": "the saddle's energy from the gas, in eV", "methods_and_checks": ["A model of a step in thermal atomic layer etching. Materials and reagents are varied systematically, so this pair needn't be a known or workable etch. A star marks what is bound to the surface. Each gas is the one written molecule, though some would condense or form dimers, as those of Al and Ga do strongly. Plane-wave PAW DFT on slabs in the DFT code, with no zero-point terms. A learned potential proposed the structures, r²SCAN+rVV10 converged them, and any other method is a single point on those. This sort missed our check against the temperatures at which chlorosilanes begin to exchange Cl for F on fluoride powders, which tests only an order. Over 14 cases, the path's highest point over the free reagent in r²SCAN+rVV10 put 16 of 22 like pairs (73%) in the measured order, where the mark was 75% and chance gives 50%. No other reagent or sort of surface was tested. Si(CH₃)₄, which doesn't react, lay above SiCl₄ on 5 of the 5 fluorides that have both values, where the mark was 5 of 6. No single step's measured barrier was found. RPBE has no dispersion term, so can put a state that dispersion binds, as it does a large adsorbed molecule, far too high. The methods' agreement is therefore also counted without it. A search with twice the effort and another seed led DFT to a highest saddle or a product over 0.1 eV lower in 8 of 28 repeated cases (by up to 1.19 eV), and to another sort of outcome in 3. On bare oxides alone, it found a lower one in 4 of 7. "], "members": [{"member": "Al(NMe₂)₃", "note": "F* + Al(NMe₂)₃ → NMe₂* + AlF(NMe₂)₂. NMe₂ is dimethylamide. Al goes to a bridging F that isn't bonded to that Zn atom. In r²SCAN+rVV10 this path's own products lie 0.6 eV above the saddle. In r²SCAN+rVV10 another proposed path, which the kept run didn't follow, has a saddle 0.5 eV lower. It's on the prepared surface, which can rebuild to a lower form. The gap all but closes on the way. HSE06-D3(BJ) is less sure here. Its own record lists a doubt.", "r²SCAN+rVV10": -1.68, "HSE06-D3(BJ)": -1.12, "rev-vdW-DF2": -1.5, "RPBE": 0.29}, {"member": "B(NMe₂)₃", "note": "F* + B(NMe₂)₃ → NMe₂* + BF(NMe₂)₂. NMe₂ is dimethylamide. B goes to a bridging F of the same Zn atom. In r²SCAN+rVV10 this path's own products lie 0.1 eV above the saddle. It's on the prepared surface, which can rebuild to a lower form. The gap all but closes on the way. Its own record lists a doubt.", "r²SCAN+rVV10": -0.04, "HSE06-D3(BJ)": 0.32, "rev-vdW-DF2": 0.21, "RPBE": 2.01}, {"member": "Ga(NMe₂)₃", "note": "F* + Ga(NMe₂)₃ → NMe₂* + GaF(NMe₂)₂. NMe₂ is dimethylamide. Ga goes to a bridging F of the same Zn atom. The Ga–F bond is already made at the path's start, and its forming may have a barrier. In r²SCAN+rVV10 this path's own products lie 0.2 eV above the saddle. It's on the prepared surface, which can rebuild to a lower form. The gap all but closes on the way. Its own record lists a doubt.", "r²SCAN+rVV10": -0.91, "HSE06-D3(BJ)": -0.4, "rev-vdW-DF2": -0.4, "RPBE": 2.04}, {"member": "Si(CH₃)₃(NMe₂)", "note": "F* + Si(CH₃)₃(NMe₂) → NMe₂* + SiF(CH₃)₃. NMe₂ is dimethylamide. Si goes to a bridging F of the same Zn atom. The total spin changes on the way. No path was converged up to one of its minima, so a higher saddle may lie there. It's on the prepared surface, which can rebuild to a lower form. The gap all but closes on the way. Its own record lists a doubt.", "r²SCAN+rVV10": -0.15, "HSE06-D3(BJ)": 0.02, "rev-vdW-DF2": 0.07, "RPBE": 1.53}], "agreement": {"margin": 0.03, "all methods but RPBE": {"on_each_member's_sign": {"agree": 2, "disagree": 2}, "on_each_pair's_order": {"agree": 6, "disagree": 0}}, "all methods": {"on_each_member's_sign": {"agree": 0, "disagree": 4}, "on_each_pair's_order": {"agree": 4, "disagree": 1, "too_close_to_tell": 1}}, "HSE06-D3(BJ) against r²SCAN+rVV10": {"on_each_member's_sign": {"agree": 2, "disagree": 1, "too_close_to_tell": 1}, "on_each_pair's_order": {"agree": 6, "disagree": 0}, "mean_difference": 0.4, "mean_absolute_difference_as_percent_of_the_mean_size": 57.6, "mean_absolute_difference_in_changes_between_members_as_percent_of_their_mean_size": 23.2}, "rev-vdW-DF2 against r²SCAN+rVV10": {"on_each_member's_sign": {"agree": 2, "disagree": 2}, "on_each_pair's_order": {"agree": 6, "disagree": 0}, "mean_difference": 0.29, "mean_absolute_difference_as_percent_of_the_mean_size": 41.7, "mean_absolute_difference_in_changes_between_members_as_percent_of_their_mean_size": 18.0}, "RPBE against r²SCAN+rVV10": {"on_each_member's_sign": {"agree": 0, "disagree": 4}, "on_each_pair's_order": {"agree": 4, "disagree": 1, "too_close_to_tell": 1}, "mean_difference": 2.16, "mean_absolute_difference_as_percent_of_the_mean_size": 311.2, "mean_absolute_difference_in_changes_between_members_as_percent_of_their_mean_size": 68.5}}}, {"quantity": "the adsorption energy, in eV", "methods_and_checks": ["A model of a step in thermal atomic layer etching. Materials and reagents are varied systematically, so this pair needn't be a known or workable etch. A star marks what is bound to the surface. Each gas is the one written molecule, though some would condense or form dimers, as those of Al and Ga do strongly. Plane-wave PAW DFT on slabs in the DFT code, with no zero-point terms. A learned potential proposed the structures, r²SCAN+rVV10 converged them, and any other method is a single point on those. This sort missed our check against the temperatures at which chlorosilanes begin to exchange Cl for F on fluoride powders, which tests only an order. Over 14 cases, the path's highest point over the free reagent in r²SCAN+rVV10 put 16 of 22 like pairs (73%) in the measured order, where the mark was 75% and chance gives 50%. No other reagent or sort of surface was tested. Si(CH₃)₄, which doesn't react, lay above SiCl₄ on 5 of the 5 fluorides that have both values, where the mark was 5 of 6. No single step's measured barrier was found. RPBE has no dispersion term, so can put a state that dispersion binds, as it does a large adsorbed molecule, far too high. The methods' agreement is therefore also counted without it. A search with twice the effort and another seed led DFT to a highest saddle or a product over 0.1 eV lower in 8 of 28 repeated cases (by up to 1.19 eV), and to another sort of outcome in 3. On bare oxides alone, it found a lower one in 4 of 7. "], "members": [{"member": "Al(NMe₂)₃", "note": "F* + Al(NMe₂)₃ → NMe₂* + AlF(NMe₂)₂. NMe₂ is dimethylamide. The gas is bound as an adduct, by its Al to the surface's F. It's on the prepared surface, which can rebuild to a lower form. The gap all but closes on the way. HSE06-D3(BJ) is less sure here. Its own record lists a doubt.", "r²SCAN+rVV10": -2.54, "HSE06-D3(BJ)": -2.15, "rev-vdW-DF2": -2.36, "RPBE": -0.85}, {"member": "B(NMe₂)₃", "note": "F* + B(NMe₂)₃ → NMe₂* + BF(NMe₂)₂. NMe₂ is dimethylamide. It's on the prepared surface, which can rebuild to a lower form. The gap all but closes on the way. HSE06-D3(BJ) is less sure here. Its own record lists a doubt.", "r²SCAN+rVV10": -0.94, "HSE06-D3(BJ)": -0.63, "rev-vdW-DF2": -0.92, "RPBE": 0.25}, {"member": "Ga(NMe₂)₃", "note": "F* + Ga(NMe₂)₃ → NMe₂* + GaF(NMe₂)₂. NMe₂ is dimethylamide. The gas is bound as an adduct, by its Ga to the surface's F. It's on the prepared surface, which can rebuild to a lower form. The gap all but closes on the way. Its own record lists a doubt.", "r²SCAN+rVV10": -2.48, "HSE06-D3(BJ)": -2.15, "rev-vdW-DF2": -1.96, "RPBE": 0.26}, {"member": "Si(CH₃)₃(NMe₂)", "note": "F* + Si(CH₃)₃(NMe₂) → NMe₂* + SiF(CH₃)₃. NMe₂ is dimethylamide. It's on the prepared surface, which can rebuild to a lower form. The gap all but closes on the way. Its own record lists a doubt.", "r²SCAN+rVV10": -1.62, "HSE06-D3(BJ)": -1.54, "rev-vdW-DF2": -1.45, "RPBE": -0.43}], "agreement": {"margin": 0.03, "all methods but RPBE": {"on_each_member's_sign": {"agree": 4, "disagree": 0}, "on_each_pair's_order": {"agree": 5, "disagree": 0, "too_close_to_tell": 1}}, "all methods": {"on_each_member's_sign": {"agree": 2, "disagree": 2}, "on_each_pair's_order": {"agree": 3, "disagree": 1, "too_close_to_tell": 2}}, "HSE06-D3(BJ) against r²SCAN+rVV10": {"on_each_member's_sign": {"agree": 4, "disagree": 0}, "on_each_pair's_order": {"agree": 5, "disagree": 0, "too_close_to_tell": 1}, "mean_difference": 0.278, "mean_absolute_difference_as_percent_of_the_mean_size": 14.6, "mean_absolute_difference_in_changes_between_members_as_percent_of_their_mean_size": 16.8}, "rev-vdW-DF2 against r²SCAN+rVV10": {"on_each_member's_sign": {"agree": 4, "disagree": 0}, "on_each_pair's_order": {"agree": 6, "disagree": 0}, "mean_difference": 0.223, "mean_absolute_difference_as_percent_of_the_mean_size": 11.7, "mean_absolute_difference_in_changes_between_members_as_percent_of_their_mean_size": 26.7}, "RPBE against r²SCAN+rVV10": {"on_each_member's_sign": {"agree": 2, "disagree": 2}, "on_each_pair's_order": {"agree": 4, "disagree": 1, "too_close_to_tell": 1}, "mean_difference": 1.7, "mean_absolute_difference_as_percent_of_the_mean_size": 89.8, "mean_absolute_difference_in_changes_between_members_as_percent_of_their_mean_size": 91.0}}}, {"quantity": "the reaction energy, in eV", "methods_and_checks": ["A model of a step in thermal atomic layer etching. Materials and reagents are varied systematically, so this pair needn't be a known or workable etch. A star marks what is bound to the surface. Each gas is the one written molecule, though some would condense or form dimers, as those of Al and Ga do strongly. Plane-wave PAW DFT on slabs in the DFT code, with no zero-point terms. A learned potential proposed the structures, r²SCAN+rVV10 converged them, and any other method is a single point on those. This sort missed our check against the temperatures at which chlorosilanes begin to exchange Cl for F on fluoride powders, which tests only an order. Over 14 cases, the path's highest point over the free reagent in r²SCAN+rVV10 put 16 of 22 like pairs (73%) in the measured order, where the mark was 75% and chance gives 50%. No other reagent or sort of surface was tested. Si(CH₃)₄, which doesn't react, lay above SiCl₄ on 5 of the 5 fluorides that have both values, where the mark was 5 of 6. No single step's measured barrier was found. RPBE has no dispersion term, so can put a state that dispersion binds, as it does a large adsorbed molecule, far too high. The methods' agreement is therefore also counted without it. A search with twice the effort and another seed led DFT to a highest saddle or a product over 0.1 eV lower in 8 of 28 repeated cases (by up to 1.19 eV), and to another sort of outcome in 3. On bare oxides alone, it found a lower one in 4 of 7. "], "members": [{"member": "Al(NMe₂)₃", "note": "F* + Al(NMe₂)₃ → NMe₂* + AlF(NMe₂)₂. NMe₂ is dimethylamide. It's on the prepared surface, which can rebuild to a lower form. The gap all but closes on the way. The surface after is in the lowest form that was found with the ligand on that atom, and not the path's own. In that form, 1 of the surface's own O has changed site. That state's energy includes this, on which the methods can differ much. r²SCAN+rVV10 chose that product, and in RPBE the path's own is lower. Its own record lists a doubt.", "r²SCAN+rVV10": -1.22, "rev-vdW-DF2": -1.12, "RPBE": -0.46, "HSE06-D3(BJ)": -1.05, "ωB97M-V": -1.24}, {"member": "B(NMe₂)₃", "note": "F* + B(NMe₂)₃ → NMe₂* + BF(NMe₂)₂. NMe₂ is dimethylamide. It's on the prepared surface, which can rebuild to a lower form. The gap all but closes on the way. The surface after is in the lowest form that was found with the ligand on that atom, and not the path's own. In that form, 1 of the surface's own O has changed site. That state's energy includes this, on which the methods can differ much. Its own record lists a doubt.", "r²SCAN+rVV10": -0.77, "rev-vdW-DF2": -0.63, "RPBE": -0.06, "HSE06-D3(BJ)": -0.61, "ωB97M-V": -0.79}, {"member": "Ga(NMe₂)₃", "note": "F* + Ga(NMe₂)₃ → NMe₂* + GaF(NMe₂)₂. NMe₂ is dimethylamide. It's on the prepared surface, which can rebuild to a lower form. The gap all but closes on the way. The surface after is in the lowest form that was found with the ligand on that atom, and not the path's own. In that form, 1 of the surface's own O has changed site. That state's energy includes this, on which the methods can differ much. r²SCAN+rVV10 chose that product, and in rev-vdW-DF2, RPBE and HSE06-D3(BJ) the path's own is lower. Its own record lists a doubt.", "r²SCAN+rVV10": -0.8, "rev-vdW-DF2": -0.71, "RPBE": -0.08, "HSE06-D3(BJ)": -0.63, "ωB97M-V": -0.81}, {"member": "Si(CH₃)₃(NMe₂)", "note": "F* + Si(CH₃)₃(NMe₂) → NMe₂* + SiF(CH₃)₃. NMe₂ is dimethylamide. It's on the prepared surface, which can rebuild to a lower form. The gap all but closes on the way. The surface after is in the lowest form that was found with the ligand on that atom, and not the path's own. In that form, 1 of the surface's own O has changed site. That state's energy includes this, on which the methods can differ much. r²SCAN+rVV10 chose that product, and in RPBE the path's own is lower. Its own record lists a doubt.", "r²SCAN+rVV10": -1.17, "rev-vdW-DF2": -1.04, "RPBE": -0.38, "HSE06-D3(BJ)": -0.96, "ωB97M-V": -1.16}], "agreement": {"margin": 0.03, "all methods but RPBE": {"on_each_member's_sign": {"agree": 4, "disagree": 0}, "on_each_pair's_order": {"agree": 5, "disagree": 0, "too_close_to_tell": 1}}, "all methods": {"on_each_member's_sign": {"agree": 4, "disagree": 0}, "on_each_pair's_order": {"agree": 5, "disagree": 0, "too_close_to_tell": 1}}, "rev-vdW-DF2 against r²SCAN+rVV10": {"on_each_member's_sign": {"agree": 4, "disagree": 0}, "on_each_pair's_order": {"agree": 5, "disagree": 0, "too_close_to_tell": 1}, "mean_difference": 0.115, "mean_absolute_difference_as_percent_of_the_mean_size": 11.6, "mean_absolute_difference_in_changes_between_members_as_percent_of_their_mean_size": 10.5}, "HSE06-D3(BJ) against r²SCAN+rVV10": {"on_each_member's_sign": {"agree": 4, "disagree": 0}, "on_each_pair's_order": {"agree": 5, "disagree": 0, "too_close_to_tell": 1}, "mean_difference": 0.177, "mean_absolute_difference_as_percent_of_the_mean_size": 17.9, "mean_absolute_difference_in_changes_between_members_as_percent_of_their_mean_size": 8.7}, "ωB97M-V against r²SCAN+rVV10": {"on_each_member's_sign": {"agree": 4, "disagree": 0}, "on_each_pair's_order": {"agree": 5, "disagree": 0, "too_close_to_tell": 1}, "mean_difference": -0.01, "mean_absolute_difference_as_percent_of_the_mean_size": 1.5, "mean_absolute_difference_in_changes_between_members_as_percent_of_their_mean_size": 5.8}, "RPBE against r²SCAN+rVV10": {"on_each_member's_sign": {"agree": 4, "disagree": 0}, "on_each_pair's_order": {"agree": 5, "disagree": 0, "too_close_to_tell": 1}, "mean_difference": 0.745, "mean_absolute_difference_as_percent_of_the_mean_size": 75.3, "mean_absolute_difference_in_changes_between_members_as_percent_of_their_mean_size": 16.3}}}]}